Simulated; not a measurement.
{"formula": "Cs2SnI4", "space_group": "I4/mmm", "property": "effective masses", "method": {"name": "r²SCAN+rVV10 without spin–orbit coupling or phonons, as the bare bands' conductivity masses, averaged over each edge's carriers at 300 K", "program": "The DFT code and BoltzTraP2 26.3.1", "known_error": "In our tests against HSE06 with spin–orbit coupling, r²SCAN's mean masses were 8% off for the electrons of 12 semiconductors and 13% off for the holes of nine, which were mostly too light."}, "notes": ["A carrier's mass is the harmonic mean over directions.", "The distance to the next band is the least at one k-point, among the states within 0.1 eV of the edge.", "Spin–orbit coupling on its heavy atoms can change the masses markedly.", "Values are capped at 50 mₑ. A heavier mass is only rough, and the interpolation's noise can make it far too light.", "Coordinates of k are in the reciprocal axes of the conventional cell.", "The remaining notes are on the crystal's structure and ground state.", "With spin–orbit coupling a gap in r²SCAN+rVV10 is usually too narrow, so it needn't be nearer the real one than the gap without."], "caution": "The crystal's structure or ground state is in some doubt; see the notes after the results.", "values": {"electron_mass_mₑ": 0.21, "electron_masses_by_direction_mₑ": {"in the ab plane": 0.14, "along c": 11}, "electron_density_of_states_mass_mₑ": 0.8, "effective_density_of_conduction_states_at_300_K_per_cm3": 1.8e+19, "conduction_bottom_at": "zone-boundary point k = (0.5, 0.5, 0)", "distance_to_the_next_conduction_band_eV": 0.0, "hole_mass_mₑ": 0.12, "hole_masses_by_direction_mₑ": {"in the ab plane": 0.082, "along c": "over 50"}, "hole_density_of_states_mass_mₑ": 0.48, "effective_density_of_valence_states_at_300_K_per_cm3": 8.4e+18, "valence_top_at": "zone-boundary point k = (0.5, 0.5, 0)", "distance_to_the_next_valence_band_eV": 1.66}, "structure": {"cell": {"a": 6.101, "c": 19.106}, "sites": [["Cs", "4e", 0, 0, 0.3621], ["Sn", "2a", 0, 0, 0], ["I", "4c", 0, 0.5, 0], ["I", "4e", 0, 0, 0.1651]], "relaxed_in": "r²SCAN+rVV10", "starting_structure": "a calculated one from the Open Quantum Materials Database"}, "ground_state": {"method": "r²SCAN+rVV10", "program": "dft", "energy_above_hull_meV_per_atom": 32, "magnetic_order": "none"}, "notes_on_the_results": {"notes": ["Holes, whose edge lies at the zone-boundary point k = (0.5, 0.5, 0): 0.082 mₑ in the ab plane and 1100 along c, with a harmonic mean of 0.12. Their density-of-states mass, with all bands and valleys, is 0.48 mₑ. At the edge's own wavevector, the next band lies 1.76 eV lower. Among the states within 0.1 eV of the edge, that vertical distance falls to about 1.66 eV.", "The remaining notes are on the crystal's structure and ground state.", "At its size, the gap in r²SCAN+rVV10 is typically 20 to 40% too narrow, by our tests, and can be under half the real one."]}, "run_times": {"this_property": ["r²SCAN+rVV10 single point with band energies (7 atoms, 32 k-points, bands at 20 k-points): 17 s on 4 vCPUs (Intel Xeon).", "r²SCAN+rVV10 single point with band energies, 5 runs (7 atoms, 32 k-points): from 10 s (bands at 74 k-points) to 21 s (bands at 320 k-points) on 16 vCPUs (Intel Xeon), summing to 74 s.", "BoltzTraP2, band interpolation and Boltzmann transport (7 atoms, 3 bands, 521 irreducible k-points): 7 s on 4 vCPUs (AMD EPYC).", "Together these used 21 vCPU-minutes."]}}